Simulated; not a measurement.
{"formula": "SrCa2LaTe4", "space_group": "P2/m", "property": "relaxed structure and formation energy", "method": {"name": "r²SCAN+rVV10", "program": "dft"}, "notes": ["A learned potential took the relaxation's first steps, and DFT finished it. No distortion of lower symmetry was looked for, except any that an order of spins or orbitals brings, so the crystal may be unstable against one.", "The values with spin–orbit coupling rest on a further run, with no atom moved. All the others leave it out.", "The hull is built from a list of measured and predicted phases of these elements, in the same method. Most of those were relaxed by a learned potential and then loosely by DFT, which in a few left the potential's cell as it was.", "The states at the Fermi level are averaged over about 0.1 eV.", "A label such as Ca1 counts that element's sites, in the structure's order.", "Our list of phases has no other structure of this formula, so none was compared."], "values": {"formation_energy_eV_per_atom": -1.897, "energy_above_hull_meV_per_atom": 37, "cohesive_energy_eV_per_atom": 4.47, "band_gap_eV": 0.0, "states_at_fermi_level_per_eV_per_atom": 0.3, "unenhanced_sommerfeld_coefficient_mJ_per_K2_per_mol_of_atoms": 0.71, "density_g_per_cm3": 5.08, "volume_Å3_per_atom": 33.39, "magnetic_order": "none", "formation_energy_with_spin_orbit_eV_per_atom": -1.889, "band_gap_with_spin_orbit_eV": 0.0, "states_at_fermi_level_with_spin_orbit_per_eV_per_atom": 0.3, "dimensions_of_bonding": 3, "is_polar": false, "nearest_neighbours_Å": {"Ca–Te": 3.16, "La–Te": 3.25, "Sr–Te": 3.28}, "neighbours": {"Sr": "6 Te at 3.28 Å [SrTe₆ octahedron]", "Ca1": "6 Te (4 at 3.18 and 2 at 3.19 Å) [CaTe₆ octahedron]", "Ca2": "6 Te (4 at 3.16 and 2 at 3.17 Å) [CaTe₆ octahedron]", "La": "6 Te (2 at 3.25 and 4 at 3.26 Å) [LaTe₆ octahedron]", "Te1": "3 Ca (1 at 3.17 and 2 at 3.18 Å), 2 La at 3.26 Å and 1 Sr at 3.28 Å", "Te2": "3 Ca (2 at 3.16 and 1 at 3.19 Å), 1 La at 3.25 Å and 2 Sr at 3.28 Å"}, "lowest_mixture_of_other_formulas": [{"formula": "CaTe", "space_group": "Fm-3m", "share_of_atoms": 0.5, "formation_energy_eV_per_atom": -1.927, "structure_is_from": "the Materials Project"}, {"formula": "LaTe", "space_group": "Fm-3m", "share_of_atoms": 0.25, "formation_energy_eV_per_atom": -1.842, "structure_is_from": "the Materials Project"}, {"formula": "SrTe", "space_group": "Fm-3m", "share_of_atoms": 0.25, "formation_energy_eV_per_atom": -2.04, "structure_is_from": "the Materials Project"}], "energy_above_that_mixture_meV_per_atom": 37}, "structure": {"cell": {"a": 7.888, "b": 4.537, "c": 7.909, "beta": 109.31}, "sites": [["Sr", "1a", 0, 0, 0], ["Ca", "1e", 0.5, 0.5, 0], ["Ca", "1g", 0.5, 0, 0.5], ["La", "1f", 0, 0.5, 0.5], ["Te", "2m", 0.2602, 0, 0.7516], ["Te", "2n", 0.2611, 0.5, 0.2565]], "relaxed_in": "r²SCAN+rVV10", "before_relaxation": {"source": "a calculated one from the Alexandria database", "space_group": "P2/m", "cell": {"a": 7.936, "b": 4.571, "c": 7.962, "beta": 109.37}, "sites": [["Sr", "1a", 0, 0, 0], ["Ca", "1e", 0.5, 0.5, 0], ["Ca", "1g", 0.5, 0, 0.5], ["La", "1f", 0, 0.5, 0.5], ["Te", "2m", 0.2591, 0, 0.7503], ["Te", "2n", 0.2606, 0.5, 0.2571]]}}, "notes_on_the_results": {"notes": ["Through its 6 Te, Sr shares edges with 2 Sr, 6 Ca and 4 La, and corners with 6 Ca. Through its 6 Te, Ca1 shares edges with 4 Sr, 6 Ca and 2 La, and corners with 6 La. Through its 6 Te, Ca2 shares edges with 2 Sr, 6 Ca and 4 La, and corners with 6 Sr. Through its 6 Te, La shares edges with 4 Sr, 6 Ca and 2 La, and corners with 6 Ca.", "The formation energy is relative to fcc Sr (ferromagnetic in r²SCAN+rVV10, unlike the real metal; the moments lower that metal by about 8 meV per Sr atom), fcc Ca, double hcp La and trigonal Te.", "No lower state came from starting with parallel or opposed spins. The first, coarse run had moments, which died in the relaxation."], "on_the_method": {"known_error": "On compounds with a large volume per atom in our tests, it missed measured formation enthalpies by 0.06 eV per atom and volumes by 1.7% on average. Its competing phases and elements may have used any of our builds. Put on one zero, their energies agreed within 0.13 meV per atom in nine of ten, but about one magnetic run in fifty ended in another state."}}, "run_times": {"relaxation_and_ground_state": ["The learned potential PET-MAD, first guess at the structure, which DFT may not use (8 atoms): 9 s on 4 vCPUs (AMD EPYC).", "r²SCAN+rVV10 single point, 6 runs (8 atoms): from 12 s (120 k-points, light settings) to 14 s (140 k-points, light settings) on 4 vCPUs (AMD EPYC), summing to 79 s.", "r²SCAN+rVV10 single point, 8 runs: from 7 s (8 atoms, 120 k-points, spin-polarised, light settings) to 15 s (16 atoms, 60 k-points, spin-polarised, light settings) on 16 vCPUs (AMD EPYC), summing to 88 s.", "r²SCAN+rVV10 relaxation, 2 runs (8 atoms, 128 k-points, spin-polarised, 5 steps): 20 s each on 16 vCPUs (AMD EPYC).", "r²SCAN+rVV10 single point with band energies (8 atoms, 168 k-points, bands at 249 k-points): 12 s on 16 vCPUs (AMD EPYC).", "r²SCAN+rVV10 single point with density of states (8 atoms, 80 k-points, 640-point k-mesh for the density of states): 10 s on 16 vCPUs (AMD EPYC).", "r²SCAN+rVV10+SOC single point with density of states (8 atoms, 80 k-points, 640-point k-mesh for the density of states): 47 s on 16 vCPUs (AMD EPYC).", "Together these used 58 vCPU-minutes."]}}